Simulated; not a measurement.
{"formula": "BaAgScSe3", "space_group": "P2_1/m", "property": "point defect", "of": {"defect": "Mn on Sc's site"}, "method": {"name": "r²SCAN+rVV10 supercell at one k-point, searched from several starting structures in PBEsol, corrected for its size, and set against HSE06's band edges", "program": "VASP 6.6.1, with our DFT code for the band edges and the permittivity, and pydefect 0.10.1 for the correction", "known_error": "Twenty-nine levels of Ti to Cu, nearly all in tetrahedral semiconductors, were 0.2 eV from measured ones on average, but both in gaps of over 3.5 eV were 0.8 too high; formation energies were 0.5 eV off for Schottky and Frenkel pairs, nearly all in halides, and a like calculation of neutral oxygen vacancies was 0.8 eV off."}, "notes": ["Charges from +4 to −2 were calculated, in a supercell of 48 atoms whose images lie 10.5 Å apart. There, at one mean-value k-point, away from Γ, VASP relaxed 40 defect structures with PBEsol, and then, with r²SCAN+rVV10, the best at each charge that the defect held. A relaxation stops, often at its first step in the second functional, once it is predicted to gain under 4 meV more in the first or 8 meV in the second, and that gain is counted. One that runs out of steps may have up to 50 meV left. The size correction (after Kumagai and Oba) uses a static permittivity of 13.0 to 18.9 by axis.", "Where Mn has a partly filled d or f shell, its levels are less sure, since r²SCAN misplaces such a shell.", "The remaining notes are on the crystal's structure and ground state.", "r²SCAN+rVV10 puts Cu's and Ag's filled d levels too high, so such a compound's gap is typically 0.6 to 1.1 eV too narrow, and can close."], "caution": "Some of these results are doubtful; see the notes after them.", "structure": {"cell": {"a": 8.223, "b": 4.133, "c": 9.457, "beta": 107.6}, "sites": [["Ag", "2e", 0.0871, 0.25, 0.0933], ["Ba", "2e", 0.2249, 0.25, 0.7607], ["Sc", "2e", 0.6813, 0.25, 0.6533], ["Se", "2e", 0.1038, 0.25, 0.3732], ["Se", "2e", 0.544, 0.25, 0.3568], ["Se", "2e", 0.7278, 0.25, 0.9533]], "relaxed_in": "r²SCAN+rVV10", "starting_structure": "a calculated one from the Alexandria database"}, "values": {"host_band_gap_eV": 1.41, "stable_charges": [0, -1], "transition_levels": [{"charges": "0/-1", "above_valence_band_eV": 0.29, "below_conduction_band_eV": 1.13}], "formation_energy_with_fermi_level_at_valence_band_top_eV": {"+2": 1.17, "+1": 0.68, "0": 0.61, "-1": 0.9}, "formation_energy_with_fermi_level_in_mid_gap_eV": 0.19, "growth_for_these_energies": {"favours_the_defect": "most", "chemical_potentials_from_elements_at_0_K_eV": {"Mn": -1.81, "Sc": -4.91}, "in_equilibrium_with": ["solid Ag₂Se from the Materials Project", "solid MnSe₂ (structure by analogy)", "solid Ba₂MnSe₃ from the Materials Project"]}, "unpaired_electrons": {"0": 4, "-1": 5}, "capture_of_a_carrier": {"charge_before": 0, "captures": "electron", "zero_phonon_line_eV": 1.13, "relaxation_energy_eV": 0.3, "mean_phonon_energy_meV": 21, "huang_rhys_factor": null, "classical_barrier_to_nonradiative_capture_eV": null, "emission_peak_if_radiative_eV": 0.83, "emission_width_at_300_K_eV": 0.3}}, "ground_state": {"method": "r²SCAN+rVV10", "program": "our DFT code", "energy_above_hull_meV_per_atom": 0, "magnetic_order": "none"}, "notes_on_the_results": {"notes": ["Aligned by the mean electrostatic potential, HSE06's valence-band top lies 0.29 eV below r²SCAN+rVV10's, and its conduction-band bottom 0.25 eV above r²SCAN+rVV10's, whose gap is 0.87 eV with the supercell's settings. Unless it is said below, a deep level stays put while those edges move, so its depth changes by that edge's shift.", "No positive state was found to be stable in the gap (though the crossing (+1/0) lies only 0.07 eV inside the valence band).", "At a charge of 0, with four unpaired electrons and 93% of the atoms' spin on one Mn, it has 6 Se at 2.53 to 2.87 Å, where Sc had 6 Se at 2.69 to 2.78 Å. At a charge of −1, with five unpaired electrons and 96% of the atoms' spin on one Mn, it has 6 Se at 2.62 to 2.89 Å, where Sc had 6 Se at 2.69 to 2.78 Å.", "At a charge of 0 the defect can capture an electron from the conduction-band bottom, which frees 1.13 eV. The atoms then move, by 2.2 amu^½ Å in mass-weighted distance, and give 0.30 eV to phonons, so the emission peaks at 0.83 eV. Of that relaxation, 0.13 eV is the correction for the cell's size, mostly for the ions' polarisation beyond it. The motion and its forces are only those within the cell. By the forces that set off that motion, the phonons' mean energy is 21 meV. That makes the band 0.19 eV wide at half its height in the cold, and 0.30 eV at 300 K. The classical barrier to capture and the Huang–Rhys factor are too sensitive to the small forces that were left on the initial structure to be given. Any error in HSE06's gap passes into these energies. Stiff modes rule the phonons' mean energy, so a Huang–Rhys factor made from it would be a lower bound. This isn't the light of a transition within Mn's own d or f shells, which wasn't calculated. In our tests in GaN, this method's emission peaks were 0.15 to 0.9 eV too low.", "With the Fermi level at the valence-band top, the formation energy is 4.91 eV at a charge of +4 and 5.83 eV at −2. By these runs those charges are never stable, and in a larger cell the defect may not keep them.", "Elemental Mn is taken as antiferromagnetic, body-centred cubic δ-Mn. That came out below α-Mn, the real form at room temperature, in the collinear magnetic orders that we calculated. With the Fermi level less than 0.52 eV below the conduction-band bottom its energy is below zero, so it would form until it had pushed the Fermi level back.", "At a charge of +2, where it isn't stable, the last carriers may be the band's own, which only so small a cell holds near the defect. Only the nearest neighbours are listed, so longer bonds may be left out.", "Another form of this crystal is 4 meV per atom lower, so this one may be unstable to a distortion that this supercell can't hold."]}, "run_times": {"this_property": ["Our DFT code, r²SCAN single point, 2 runs (12 atoms): 12 s (36 k-points) and 22 s (120 k-points) on 4 vCPUs (AMD EPYC).", "Our DFT code, r²SCAN single point with band energies (12 atoms, 80 k-points, bands at 141 k-points): 20 s on 16 vCPUs (AMD EPYC).", "Our DFT code, r²SCAN single point with band energies (12 atoms, 80 k-points, bands at 21 k-points): 25 s on 4 vCPUs (AMD EPYC).", "Our DFT code, HSE06 single point with band energies (12 atoms, 48 k-points, bands at 1 k-point): 3.1 min on 16 vCPUs (AMD EPYC).", "Our DFT code, r²SCAN single point with band energies (12 atoms, 70 k-points, bands at 4 k-points): 17 s on 4 vCPUs (AMD EPYC).", "Our DFT code, r²SCAN DFPT Γ-point phonons, permittivity and Born charges with their ground state (12 atoms, 80 k-points, further k-points of its own for the field's response): 2.4 min on 16 vCPUs (AMD EPYC).", "pydefect, finite-size charge corrections, 44 runs: 2 to 4 s each on 4 vCPUs (AMD EPYC), summing to 1.7 min.", "Its runs, timed or not, include those on the perfect crystal, and any on an element, but not those behind its hull of competing phases."]}}